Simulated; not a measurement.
{"formula": "Ag3AsO4", "space_group": "P-43n", "property": "Seebeck coefficient against doping and temperature", "of": {"carriers": "electrons"}, "method": {"name": "Boltzmann equation at a constant relaxation time, on HSE06's bands with spin–orbit coupling, as our own script fitted them to its levels and r²SCAN's", "program": "The DFT code and BoltzTraP2 26.3.1", "known_error": "In our tests on five undoped semimetals at 300 K, it had the wrong sign in two, and missed the measured coefficients by 8 to 79 μV/K, while it gave another, Fe₂VAl, a false gap of about 1 eV. In later tests with the DFT code on ScAs and WSi₂, whose bands overlap by over 1 eV, it had the right signs, and missed their small coefficients by up to 7 μV/K. In our tests on 16 doped crystals with gaps under 1 eV in r²SCAN, it missed 66 measured coefficients by 20 μV/K in the median, and nine in ten by under 70."}, "notes": ["BoltzTraP2 interpolated the bands from 66 k-points that symmetry leaves distinct, and misses further points near the edges by about 2 meV.", "Each mass is that of one parabolic band with as many electrons and the same conductivity or Seebeck coefficient.", "While one sign of carrier conducts, the coefficient depends on how the relaxation time changes with energy, and not on its length. The second set of values has scattering in proportion to the density of states, which in doped crystals missed measurements by more, nearly always falling short, and sometimes had the wrong sign.", "The highest power factor is sought among the dopings of 10¹⁷ to 10²¹ per cm³ that give the coefficient the carriers' own sign, and leave the Fermi level within 0.5 eV of the gap.", "Doping only moves the Fermi level in the static crystal's bands, which is crude at 10²¹ per cm³. Phonon drag and polarons are left out, and whether the crystal can be so doped or so heated isn't calculated.", "The remaining notes are on the crystal's structure and ground state.", "A real form can lie above another if it is made at high pressure or temperature. DFT can also misrank two forms, as r²SCAN puts rutile above anatase, and hcp Co above bcc.", "r²SCAN puts Cu's and Ag's filled d levels too high, so such a compound's gap is typically 0.8 to 1.5 eV too narrow, and can close."], "caution": "Some of these results are doubtful; see the notes after them.", "values": {"net_doping_per_cm3": [1e+18, 1e+19, 1e+20, 1e+21], "seebeck_coefficient_microvolt_per_K": {"300 K": [-348, -164, -46, null], "600 K": [-438, -245, -88, null], "900 K": [-490, -296, -124, null]}, "seebeck_coefficient_with_scattering_by_density_of_states_microvolt_per_K": {"300 K": [-298, -124, -28, null], "600 K": [-388, -198, -56, null], "900 K": [-440, -247, -83, null]}, "conductivity_over_relaxation_time_1e18_per_ohm_m_s": {"300 K": [0.086, 0.85, 7.9, null], "600 K": [0.083, 0.83, 7.8, null], "900 K": [0.081, 0.8, 7.6, null]}, "undoped_seebeck_coefficient_microvolt_per_K": {"900 K": -536}, "undoped_seebeck_coefficient_with_scattering_by_density_of_states_microvolt_per_K": {"900 K": -670}, "undoped_conductivity_over_relaxation_time_1e18_per_ohm_m_s": {"900 K": 0.006}, "undoped_carriers_of_each_sign_per_cm3": {"900 K": 6.6e+16}, "fermi_level_above_the_conduction_band_bottom_eV": {"300 K": [-0.04, 0.04, 0.23, null], "600 K": [-0.13, 0.0, 0.22, null], "900 K": [-0.25, -0.06, 0.2, null]}, "conductivity_mass_in_electron_masses": {"300 K": [0.33, 0.33, 0.36, null], "600 K": [0.34, 0.34, 0.36, null], "900 K": [0.35, 0.35, 0.37, null]}, "seebeck_mass_in_electron_masses": {"300 K": [0.32, 0.32, 0.34, null], "600 K": [0.32, 0.33, 0.33, null], "900 K": [0.33, 0.33, 0.34, null]}, "highest_power_factor_over_relaxation_time_1e10_W_per_m_K2_s": {"300 K": 2.3, "600 K": 6.5, "900 K": 12}, "doping_at_that_power_factor_per_cm3": {"300 K": 2e+19, "600 K": 4e+19, "900 K": 8e+19}, "seebeck_coefficient_at_that_power_factor_microvolt_per_K": {"300 K": -135, "600 K": -134, "900 K": -136}, "gap_of_these_bands_eV": 1.23}, "structure": {"cell": {"a": 6.139}, "sites": [["Ag", "6c", 0.25, 0.5, 0], ["As", "2a", 0, 0, 0], ["O", "8e", 0.1601, 0.1601, 0.1601]], "relaxed_in": "r²SCAN", "starting_structure": "a calculated one from the Materials Project"}, "ground_state": {"method": "r²SCAN", "program": "dft", "energy_above_hull_meV_per_atom": 9, "magnetic_order": "none"}, "notes_on_the_results": {"notes": ["The bands are r²SCAN's, corrected by a fit to HSE06's own levels at 34 k-points. Near the edges the fit misses a point that is left out of it by about 1 meV, on average.", "The bands have a gap of 1.23 eV, against a gap of 0.07 eV in r²SCAN with spin–orbit coupling.", "Within 0.3 eV of their bottom, the conduction bands have minima at Γ (one valley).", "The undoped values hang on the gap, and the coefficient above all on the assumption that electrons and holes have the same relaxation time. At 900 K they hold only for a perfect crystal, since a real one's defects can outnumber so few carriers. At 300 and 600 K the gap is too wide for the sums to give them.", "A null Seebeck coefficient at one doping is where the Fermi level would lie over 0.5 eV beyond the gap, which wasn't calculated.", "The remaining notes are on the crystal's structure and ground state.", "The crystal lies 9 meV per atom above another structure of this formula, one built by analogy with a form of Ag₃VO₄, in space group C2/c."]}, "run_times": {"this_property": ["r²SCAN+SOC single point with band energies, 4 runs (16 atoms, 256 k-points): from 49 s (bands at 4 k-points) to 2.1 min (bands at 75 k-points) on 16 vCPUs (AMD EPYC), summing to 5.2 min.", "Gaussian-process model of a hybrid's correction to the bands, 3 runs: 1 to 2 s each on 4 vCPUs (Intel Xeon), summing to 4 s.", "HSE06+SOC single point with band energies, 5 runs (16 atoms, 3×3×3 k-mesh, bands at 6 k-points, light settings): 2.5 to 3.3 min each on 32 vCPUs (AMD EPYC), summing to 14 min.", "BoltzTraP2, band interpolation and Boltzmann transport (16 atoms, 18 bands, 66 irreducible k-points): 5 s on 4 vCPUs (Intel Xeon).", "BoltzTraP2, band interpolation and search for valleys (16 atoms, 18 bands, 66 irreducible k-points): 2 s on 4 vCPUs (Intel Xeon).", "Together these used 8.9 vCPU-hours."]}}